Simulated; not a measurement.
{"formula": "Ba(BF4)3", "space_group": "P6_3/m", "property": "orbital make-up of the electronic states", "method": {"name": "r²SCAN, with Löwdin's projections of the states", "program": "our DFT code", "known_error": "In our tests on 61 crystals, our DFT code and VASP agreed within 0.05 eV on a centre and 1 point on a share nine times in ten, but another choice of orbitals often changes a share by 10 to 60% of itself, and typically moves a centre by 0.1 eV, or by 0.3 for an early metal's d and 0.7 for a metal's p."}, "notes": ["Our DFT code projects the states on free atoms' orbitals, made orthogonal by Löwdin's method, and our own script averages over energy, so counts and shares are approximate.", "A shell's centre is the mean energy of the middle 80% of its filled states, over all its element's atoms, and its marks are the means around their 10% and 90% points. Its count includes its share of the bonds, so a formally empty shell has one too.", "What a shell has below the lowest energy that is counted, as in the 2s bands of N, O and F, is left out, so its count can be short.", "Energies are from the Fermi level, and states are counted down to −12 eV, or −17 for Ba 5p. A shell may have gaps between its marks, so its centre is a mean and needn't be a level. Weight in a distant band can pull a mark far out, and the centre too.", "Densities of states are of both spins, and are converged to about 5%, except beside narrow peaks and in dips. Those at the Fermi level are averaged over about 0.1 eV, so beside a steep edge they take in its tail.", "Most metals' empty p shells aren't projected on, so their neighbours' counts and shares take in part of that weight.", "The empty d shell of Ba is projected on for the shares, and not for the counts.", "The d shell of Ba is wide enough to take in part of the neighbours' states, so its weight at the Fermi level can be too high.", "These states are calculated without spin–orbit coupling, which would split Ba 5p.", "The remaining notes are on the crystal's structure and ground state.", "Without a U, r²SCAN can turn an insulating oxide or halide with moments into a metal.", "r²SCAN can give a metal moments that are too large, or that the real one lacks, and can choose the wrong order."], "caution": "The crystal's structure or ground state is in some doubt; see the notes after the results.", "structure": {"cell": {"a": 9.37, "c": 6.463}, "sites": [["Ba", "2c", "1/3", "2/3", 0.25], ["B", "6h", 0.3957, 0.1012, 0.25], ["F", "6h", 0.0073, 0.4645, 0.25], ["F", "6h", 0.225, 0.0154, 0.25], ["F", "12i", 0.2014, 0.7499, 0.573]], "relaxed_in": "r²SCAN", "starting_structure": "a calculated one from the Alexandria database"}, "values": {"filled_shells": {"Ba 5p": {"electrons_per_atom": 6.0, "centre_eV": -8.32, "lower_mark_eV": -8.5, "upper_mark_eV": -6.1}, "B 2p": {"electrons_per_atom": 0.8, "centre_eV": -4.17, "lower_mark_eV": -4.5, "upper_mark_eV": -3.4}, "F 2p": {"electrons_per_atom": 5.5, "centre_eV": -2.0, "lower_mark_eV": -4.8, "upper_mark_eV": -0.3}}, "states_at_the_fermi_level_per_eV_per_atom": 0.73, "mean_states_per_eV_per_atom_in_ranges_from_the_fermi_level": {"−1.5 to 0 eV": 1.32, "−0.3 to 0 eV": 1.0, "0 to 0.3 eV": 0.21, "0 to 1.5 eV": 0.042}, "shares_at_the_fermi_level_percent": {"F 2p": 100}, "states_at_the_fermi_level_per_eV_per_atom_of_its_element": {"Ba 5d": 0.009, "B 2p": 0.003, "F 2p": 0.97}}, "ground_state": {"method": "r²SCAN", "program": "our DFT code", "energy_above_hull_meV_per_atom": 65, "magnetic_order": "ferromagnetic", "kind_of_order_is_decided_in_this_method": false}, "notes_on_the_results": {"notes": ["Within 1.5 eV of the Fermi level the density of states, per eV and atom and averaged over about 0.1 eV, is highest (2.21) at −0.40 eV. It stays above half of that from −0.58 to −0.18 eV. Within 1.5 eV of the Fermi level it is lowest (0.000) at the upper end of that range.", "The remaining notes are on the crystal's structure and ground state.", "The magnetic order is undecided, since a rougher run with opposed spins, which are slight within the atomic spheres, ended near or below parallel spins and wasn't followed up.", "The ground state's Fermi level lies less than 0.1 eV below a gap of about 9.3 eV, with 2 holes between them for every 32 atoms."]}, "run_times": {"this_property": ["Our DFT code, r²SCAN single point with density of states, 2 runs (32 atoms, 150 k-points, 640-point k-mesh for the density of states, spin-polarised): 84 to 95 s each on 16 vCPUs (AMD EPYC).", "Of these, the runs added for the analysis of the shells (methods run: r²SCAN) used 22 vCPU-minutes.", "Of these, the runs added for the analysis of the Fermi level (methods run: r²SCAN) used 25 vCPU-minutes.", "A calculation may also rest on runs that weren't added for it."]}}